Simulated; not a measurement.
{"formula": "Sr3B2S6", "space_group": "C2/c", "property": "point defect", "of": {"defect": "N on S's site", "site": ["S", "8f", 0.0744, 0.2027, 0.9294]}, "method": {"name": "r²SCAN supercell at one k-point, searched from several starting structures in PBEsol, corrected for its size, and set against HSE06's band edges", "program": "VASP 6.6.1, with our DFT code for the band edges and the permittivity, and pydefect 0.10.1 for the correction", "known_error": "Twenty-four acceptors' levels were 0.26 eV from measured ones on average, and mostly too deep; formation energies were 0.5 eV off for Schottky and Frenkel pairs, nearly all in halides, and a like calculation of neutral oxygen vacancies was 0.8 eV off."}, "notes": ["Charges from +1 to −1 were calculated, in a supercell of 66 atoms whose images lie 10.2 Å apart. There, at one mean-value k-point, away from Γ, VASP relaxed twelve defect structures with PBEsol, and then, with r²SCAN, the best at each charge that the defect held. A relaxation stops, often at its first step in the second functional, once it is predicted to gain under 4 meV more in the first or 8 meV in the second, and that gain is counted. One that runs out of steps may have up to 50 meV left. The size correction (after Kumagai and Oba) uses a static permittivity of 8.8 to 9.2 by axis. Of three sites it is on the one that is lowest at a charge of −1, by 0.07 and 0.14 eV in PBEsol. Its other charges were started only there, and on another site its levels may differ.", "N₂ is taken as no richer than at 1000 K and 1 bar, and all else is at 0 K.", "The remaining notes are on the crystal's structure and ground state.", "The gap in r²SCAN is typically 20 to 30% too narrow, by our tests."], "caution": "Some of these results are doubtful; see the notes after them.", "structure": {"cell": {"a": 10.241, "b": 6.646, "c": 15.512, "beta": 102.3}, "sites": [["Sr", "4e", 0, 0.0192, 0.25], ["Sr", "8f", 0.1628, 0.4862, 0.5868], ["B", "8f", 0.1386, 0.3967, 0.8649], ["S", "8f", 0.0744, 0.2027, 0.9294], ["S", "8f", 0.111, 0.3416, 0.3923], ["S", "8f", 0.2218, 0.3069, 0.7801]], "relaxed_in": "r²SCAN", "starting_structure": "a measured one from the Crystallography Open Database"}, "values": {"host_band_gap_eV": 3.3, "stable_charges": [1, 0, -1], "transition_levels": [{"charges": "+1/0", "above_valence_band_eV": 0.9, "below_conduction_band_eV": 2.41}, {"charges": "0/-1", "above_valence_band_eV": 1.29, "below_conduction_band_eV": 2.01}], "formation_energy_with_fermi_level_at_valence_band_top_eV": {"+1": 2.73, "0": 3.62, "-1": 4.92}, "formation_energy_with_fermi_level_in_mid_gap_eV": 3.27, "growth_for_these_energies": {"favours_the_defect": "most", "chemical_potentials_from_elements_at_0_K_eV": {"N": -1.27, "S": 0.0}, "in_equilibrium_with": ["elemental S", "solid SrS from the Materials Project", "solid BN from the Materials Project"]}, "unpaired_electrons": {"+1": 0, "0": 1, "-1": 0}, "capture_of_a_carrier": {"charge_before": 0, "captures": "electron", "zero_phonon_line_eV": 2.01, "relaxation_energy_eV": 1.19, "mean_phonon_energy_meV": 43, "huang_rhys_factor": 27.8, "classical_barrier_to_nonradiative_capture_eV": 0.14, "emission_peak_if_radiative_eV": 0.81, "emission_width_at_300_K_eV": 0.65}}, "ground_state": {"method": "r²SCAN", "program": "our DFT code", "energy_above_hull_meV_per_atom": 0, "magnetic_order": "none"}, "notes_on_the_results": {"notes": ["Aligned by the mean electrostatic potential, HSE06's valence-band top lies 0.43 eV below r²SCAN's, and its conduction-band bottom 0.20 eV above r²SCAN's, whose gap is 2.67 eV with the supercell's settings. Unless it is said below, a deep level stays put while those edges move, so its depth changes by that edge's shift.", "At a charge of −1, it has 1 B at 1.38 Å, where S had 1 B at 1.84 Å, and lies 0.4 Å off the site. At a charge of 0, with one unpaired electron and 68% of the atoms' spin on one N, it has 1 B at 1.38 Å, where S had 1 B at 1.84 Å, and lies 0.6 Å off the site. At a charge of +1, it has 1 B at 1.37 Å, where S had 1 B at 1.84 Å, and lies 1.4 Å off the site.", "At a charge of 0 the defect can capture an electron from the conduction-band bottom, which frees 2.01 eV. The atoms then move, by 6.9 amu^½ Å in mass-weighted distance, and give 1.19 eV to phonons, so the emission peaks at 0.81 eV. Of that relaxation, 0.22 eV is the correction for the cell's size, mostly for the ions' polarisation beyond it. The motion and its forces are only those within the cell. By the forces that set off that motion, the phonons' mean energy is 43 meV, and so the Huang–Rhys factor is 28. That makes the band 0.53 eV wide at half its height in the cold, and 0.65 eV at 300 K. The two states' parabolas cross 0.14 eV up, which is the classical barrier to capture without light. Any error in HSE06's gap passes into these energies. Stiff modes rule the phonons' mean energy, so the Huang–Rhys factor is a lower bound. The electron is taken from its band's edge, though by this method it first traps itself in this crystal, by perhaps 0.20 eV, which would lower the zero-phonon line by as much. In our tests in GaN, this method's emission peaks were 0.15 to 0.9 eV too low.", "Only the nearest neighbours are listed, so longer bonds may be left out. HSE06 often makes so wide a gap too narrow, by a few tenths of an eV or, in the widest, by over 2 eV, so levels may lie further from one edge or both than is given, and one just inside the true gap may be missed. The edges' error also passes into the formation energies of charged states, and of those with a shallow or localised carrier."]}, "run_times": {"this_property": ["Our DFT code, r²SCAN single point (22 atoms, 24 k-points): 12 s on 4 vCPUs (AMD EPYC).", "Our DFT code, HSE06 single point with band energies (22 atoms, 30 k-points, bands at 4 k-points): 2.3 min on 32 vCPUs (AMD EPYC).", "Our DFT code, r²SCAN single point with band energies (22 atoms, 36 k-points, bands at 4 k-points): 18 s on 4 vCPUs (AMD EPYC).", "Our DFT code, r²SCAN DFPT Γ-point phonons, permittivity and Born charges with their ground state (22 atoms, 32 k-points, further k-points of its own for the field's response): 81 s on 16 vCPUs (AMD EPYC).", "pydefect, finite-size charge corrections, 13 runs: 2 to 3 s each on 4 vCPUs (AMD EPYC), summing to 29 s.", "Its runs, timed or not, include those on the perfect crystal, and any on an element, but not those behind its hull of competing phases."]}}